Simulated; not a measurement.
{"material": "amorphous Si₀.₇Y₀.₃O₁.₃₅N₀.₃₄ on GaN", "family": "amorphous insulators on GaN and silicon carbide", "design": {"channel": "GaN", "host": "Si", "guest": "Y", "share": 0.3, "nitrogen": 0.2}, "what": "one cell of amorphous Si₀.₇Y₀.₃O₁.₃₅N₀.₃₄", "formula": "Y13N15O57Si30", "method": "Quenched from the melt with the learned potential PET-MAD, which also gave the vibrations, and relaxed with its cell in r²SCAN (our DFT code). The gap with vibrations is from one snapshot, so its difference from the gap at rest is noisy. A gap is at Γ. It passes over one filled level for every 20 anions, and up to as many empty ones that are spread over fewer than ten atoms. The optical permittivity is from r²SCAN in VASP.", "check_against_measurements": {"summary": "Barriers for holes were compared with 18 photoemission values from three groups, mostly of simple oxides on GaN. A change of insulator within one group's values was 0.63 eV off, against 1.03 eV for predicting no change, but among the metal oxides alone it was hardly better than predicting no change. Barriers for electrons failed the same check (1.6 eV off, no better than no change), and oxynitrides, the interface's own dipole and the other properties are unchecked.", "properties": {"barrier for holes": {"bar": "missed, with an error in a change of 0.63 eV, where 0.5 was allowed and predicting no change gives 1.03", "least_change_taken_as_resolved": "0.65 eV"}}, "failed": {"barrier for electrons": "an error in a change of 1.63 eV, against a bar of 0.50 and 1.60 for predicting no change"}}, "known_limit": "Against 12 measured cases on GaN and SiC, ten of this method's conduction edges were within about 0.8 eV, as often high as low. MgO's was about 3 eV too low, and that of an oxide of Al and Ti 1.5 eV too high. So a change in the barrier for electrons between insulators was no better than predicting none.", "caveats": ["By our own rule, a cell is partly crystallised if its cations' strongest Bragg peak is over half a perfect crystal's. Glassy ones have 0.15 to 0.4 of it, and some lie between.", "The hybrid's gaps of these glasses can miss those of real films by about 2 eV either way. Silica's is 9.9 eV against a measured 8.9 (Afanas'ev and Stesmans, 2000), and MgO's barriers on GaN are 2.3 eV for holes and 0.1 for electrons, against a measured 1.2 and 2.8 (Supardan and colleagues, 2019)."], "quench_ps": 13.8, "partly_crystallised": false, "density_g_cm3": 3.356, "optical_permittivity_zz": 3.023, "gap_ev": {"r2scan": 4.146, "hse06": 5.075, "dielectric_dependent_pbe0": 6.53, "dielectric_dependent_pbe0_with_vibrations": 6.101}, "cations": {"Si": {"anions_around": 4.033, "median_bond_angstrom": 1.657}, "Y": {"anions_around": 6.923, "median_bond_angstrom": 2.415}}, "largest_force_left_ev_angstrom": 0.031, "structure_from_learned_potential": {"lattice_angstrom": [[11.579, 0.0, 0.0], [0.0, 11.579, 0.0], [0.0, 0.0, 11.579]], "sites_fractional": [["Si", 0.738, 0.4638, 0.8002], ["O", 0.5323, 0.1236, 0.86], ["O", 0.9952, 0.7361, 0.3773], ["O", 0.3125, 0.7831, 0.676], ["O", 0.5045, 0.5575, 0.5573], ["O", 0.2066, 0.0796, 0.2838], ["Si", 0.7284, 0.8563, 0.2658], ["Si", 0.5978, 0.4612, 0.2797], ["O", 0.1328, 0.6646, 0.7958], ["Y", 0.5633, 0.9837, 0.4481], ["N", 0.3176, 0.7, 0.9252], ["O", 0.3061, 0.4741, 0.853], ["Y", 0.8174, 0.0695, 0.0959], ["Y", 0.5276, 0.7565, 0.6712], ["O", 0.2872, 0.531, 0.1586], ["O", 0.8315, 0.3578, 0.8237], ["O", 0.6342, 0.4812, 0.1455], ["Y", 0.9481, 0.9463, 0.7363], ["O", 0.6229, 0.1455, 0.6061], ["O", 0.1371, 0.8778, 0.4521], ["Si", 0.4998, 0.9564, 0.1595], ["Si", 0.1522, 0.5391, 0.1401], ["N", 0.6084, 0.581, 0.3618], ["O", 0.3644, 0.6043, 0.3837], ["Si", 0.8319, 0.2929, 0.9466], ["Si", 0.398, 0.5837, 0.8877], ["O", 0.9035, 0.5165, 0.4113], ["N", 0.0878, 0.0765, 0.8313], ["O", 0.8555, 0.6484, 0.9957], ["O", 0.806, 0.2092, 0.2273], ["O", 0.3065, 0.0171, 0.7697], ["O", 0.7459, 0.7575, 0.1699], ["O", 0.3852, 0.9347, 0.2454], ["O", 0.0681, 0.2557, 0.2437], ["Si", 0.2582, 0.9784, 0.1942], ["Si", 0.5246, 0.489, 0.6823], ["O", 0.7342, 0.8204, 0.399], ["N", 0.015, 0.1053, 0.4158], ["O", 0.7151, 0.6986, 0.5854], ["Si", 0.1229, 0.1743, 0.3505], ["Si", 0.1496, 0.2897, 0.1292], ["O", 0.6647, 0.4618, 0.9195], ["Y", 0.2127, 0.7129, 0.3572], ["O", 0.1988, 0.2647, 0.4354], ["N", 0.1338, 0.6731, 0.5501], ["N", 0.1596, 0.8696, 0.2006], ["Si", 0.6047, 0.8638, 0.942], ["Si", 0.7293, 0.2281, 0.3446], ["O", 0.75, 0.0695, 0.7808], ["O", 0.5161, 0.8726, 0.8306], ["Si", 0.0705, 0.875, 0.0801], ["Si", 0.0478, 0.1119, 0.9653], ["Si", 0.3078, 0.3682, 0.762], ["Y", 0.3424, 0.8887, 0.9144], ["O", 0.8022, 0.59, 0.7921], ["Si", 0.5697, 0.4553, 0.0219], ["N", 0.6862, 0.9267, 0.5964], ["O", 0.1402, 0.2038, 0.022], ["Si", 0.7259, 0.0615, 0.6408], ["Si", 0.7708, 0.8196, 0.5394], ["Si", 0.2132, 0.1266, 0.7789], ["O", 0.091, 0.4141, 0.1029], ["Si", 0.0427, 0.7878, 0.527], ["O", 0.9645, 0.7943, 0.13], ["O", 0.7198, 0.2044, 0.9646], ["O", 0.5094, 0.0866, 0.1224], ["O", 0.1124, 0.6194, 0.0315], ["N", 0.6889, 0.9769, 0.9784], ["O", 0.4194, 0.0295, 0.5509], ["N", 0.0088, 0.0069, 0.0612], ["N", 0.0083, 0.2802, 0.5845], ["O", 0.483, 0.3873, 0.298], ["N", 0.1081, 0.5621, 0.2815], ["O", 0.5998, 0.9124, 0.2513], ["O", 0.9261, 0.1861, 0.9601], ["O", 0.2814, 0.2886, 0.1681], ["Si", 0.4935, 0.6339, 0.4347], ["N", 0.9133, 0.846, 0.557], ["Y", 0.4581, 0.1594, 0.6924], ["Y", 0.3118, 0.4261, 0.3097], ["Y", 0.7343, 0.5246, 0.5075], ["O", 0.222, 0.3723, 0.6474], ["O", 0.7047, 0.3735, 0.3314], ["O", 0.5011, 0.8642, 0.0484], ["Y", 0.0029, 0.9344, 0.3225], ["O", 0.5069, 0.3339, 0.0208], ["O", 0.8619, 0.0875, 0.6005], ["O", 0.4388, 0.3706, 0.6958], ["O", 0.8525, 0.3738, 0.0547], ["O", 0.2887, 0.0145, 0.0612], ["O", 0.8231, 0.2444, 0.4482], ["O", 0.674, 0.7455, 0.9135], ["O", 0.492, 0.7702, 0.4772], ["Si", 0.8636, 0.698, 0.1219], ["Si", 0.9324, 0.1828, 0.5147], ["O", 0.1041, 0.8534, 0.6715], ["N", 0.6636, 0.4454, 0.6766], ["Y", 0.395, 0.1998, 0.0221], ["N", 0.4855, 0.5959, 0.7719], ["Si", 0.1473, 0.2739, 0.5775], ["O", 0.8946, 0.5943, 0.2118], ["Si", 0.9767, 0.6027, 0.3319], ["Si", 0.8043, 0.7019, 0.876], ["Y", 0.2589, 0.9541, 0.5875], ["Si", 0.1812, 0.7263, 0.6783], ["N", 0.3004, 0.2359, 0.825], ["O", 0.1334, 0.8277, 0.9603], ["O", 0.4752, 0.5552, 0.0006], ["O", 0.6319, 0.1359, 0.3649], ["Si", 0.1748, 0.6915, 0.9285], ["O", 0.8251, 0.9551, 0.2486], ["O", 0.8764, 0.8088, 0.8283], ["Y", 0.8938, 0.3828, 0.226], ["Si", 0.664, 0.0934, 0.8936], ["O", 0.2037, 0.1476, 0.6324]]}, "structure_after_r2scan": {"lattice_angstrom": [[11.713, -0.075, 0.163], [-0.075, 11.529, -0.164], [0.163, -0.164, 11.439]], "sites_fractional": [["Si", 0.7369, 0.4604, 0.799], ["O", 0.5361, 0.1251, 0.8647], ["O", 0.9993, 0.7356, 0.3749], ["O", 0.3083, 0.7841, 0.6855], ["O", 0.5101, 0.5554, 0.5614], ["O", 0.2139, 0.0868, 0.2777], ["Si", 0.7221, 0.8582, 0.2654], ["Si", 0.5968, 0.4593, 0.2813], ["O", 0.134, 0.6577, 0.793], ["Y", 0.5735, 0.9895, 0.4566], ["N", 0.3129, 0.6981, 0.933], ["O", 0.305, 0.4721, 0.8624], ["Y", 0.8178, 0.0707, 0.0975], ["Y", 0.5429, 0.7507, 0.6771], ["O", 0.2766, 0.5551, 0.1775], ["O", 0.8261, 0.3539, 0.8233], ["O", 0.6311, 0.4758, 0.145], ["Y", 0.9482, 0.9492, 0.7339], ["O", 0.6261, 0.1415, 0.6071], ["O", 0.1399, 0.8804, 0.448], ["Si", 0.495, 0.9494, 0.1644], ["Si", 0.1471, 0.5379, 0.1375], ["N", 0.6052, 0.5825, 0.3619], ["O", 0.3631, 0.6025, 0.3928], ["Si", 0.835, 0.2952, 0.9489], ["Si", 0.3956, 0.583, 0.8967], ["O", 0.8931, 0.5196, 0.4117], ["N", 0.0879, 0.0744, 0.8259], ["O", 0.8504, 0.6508, 0.9901], ["O", 0.8171, 0.2158, 0.229], ["O", 0.3085, 0.0171, 0.7662], ["O", 0.7375, 0.7604, 0.1637], ["O", 0.3751, 0.9234, 0.2422], ["O", 0.0789, 0.2645, 0.2442], ["Si", 0.2549, 0.9758, 0.1903], ["Si", 0.5235, 0.4865, 0.6871], ["O", 0.736, 0.8204, 0.3979], ["N", 0.0133, 0.1108, 0.4086], ["O", 0.7215, 0.6994, 0.5852], ["Si", 0.126, 0.1767, 0.3474], ["Si", 0.1583, 0.2886, 0.1242], ["O", 0.6636, 0.4703, 0.9204], ["Y", 0.2094, 0.7009, 0.3423], ["O", 0.2015, 0.2662, 0.4361], ["N", 0.1382, 0.6741, 0.542], ["N", 0.149, 0.8747, 0.1959], ["Si", 0.605, 0.8644, 0.9406], ["Si", 0.7369, 0.2341, 0.3478], ["O", 0.7535, 0.0794, 0.7838], ["O", 0.5176, 0.8754, 0.8305], ["Si", 0.063, 0.876, 0.0764], ["Si", 0.0455, 0.1102, 0.9623], ["Si", 0.307, 0.366, 0.7677], ["Y", 0.3411, 0.8846, 0.9064], ["O", 0.8049, 0.5852, 0.7845], ["Si", 0.5664, 0.4567, 0.0218], ["N", 0.6938, 0.9268, 0.6022], ["O", 0.1429, 0.1918, 0.0248], ["Si", 0.7307, 0.0645, 0.6438], ["Si", 0.7766, 0.8208, 0.5382], ["Si", 0.2144, 0.1244, 0.7764], ["O", 0.1057, 0.4095, 0.0859], ["Si", 0.0494, 0.7904, 0.5263], ["O", 0.9577, 0.7952, 0.1305], ["O", 0.7228, 0.2069, 0.9747], ["O", 0.5039, 0.0813, 0.1319], ["O", 0.1075, 0.6168, 0.0307], ["N", 0.6882, 0.9786, 0.978], ["O", 0.4228, 0.0347, 0.5489], ["N", 0.0001, 0.0043, 0.0527], ["N", 0.013, 0.28, 0.5907], ["O", 0.4817, 0.3845, 0.3012], ["N", 0.0862, 0.5485, 0.2749], ["O", 0.5925, 0.91, 0.2588], ["O", 0.9292, 0.1902, 0.9601], ["O", 0.2887, 0.2963, 0.1592], ["Si", 0.4915, 0.6334, 0.4401], ["N", 0.9182, 0.8501, 0.5499], ["Y", 0.4605, 0.1594, 0.6964], ["Y", 0.3139, 0.4245, 0.3114], ["Y", 0.7259, 0.5206, 0.5067], ["O", 0.2229, 0.3706, 0.6548], ["O", 0.7022, 0.3756, 0.3346], ["O", 0.5042, 0.8578, 0.0497], ["Y", 0.9941, 0.9314, 0.3285], ["O", 0.5056, 0.3335, 0.0118], ["O", 0.8626, 0.0917, 0.5961], ["O", 0.4369, 0.3685, 0.6976], ["O", 0.8581, 0.3827, 0.0549], ["O", 0.2911, 0.0094, 0.0562], ["O", 0.8283, 0.2565, 0.4517], ["O", 0.6734, 0.7468, 0.8993], ["O", 0.4941, 0.7694, 0.489], ["Si", 0.8561, 0.6996, 0.1195], ["Si", 0.9342, 0.1894, 0.5141], ["O", 0.1023, 0.8496, 0.6682], ["N", 0.6596, 0.4401, 0.6781], ["Y", 0.4021, 0.1917, 0.0223], ["N", 0.4837, 0.5951, 0.7786], ["Si", 0.1504, 0.2715, 0.581], ["O", 0.8808, 0.6005, 0.2132], ["Si", 0.9648, 0.6054, 0.3303], ["Si", 0.8045, 0.7007, 0.8685], ["Y", 0.2686, 0.9459, 0.5832], ["Si", 0.1806, 0.7225, 0.6757], ["N", 0.3003, 0.2336, 0.8272], ["O", 0.1278, 0.8246, 0.9556], ["O", 0.4707, 0.5553, 0.0101], ["O", 0.6433, 0.1372, 0.3653], ["Si", 0.1718, 0.6885, 0.9274], ["O", 0.8181, 0.9585, 0.2491], ["O", 0.8783, 0.8074, 0.8214], ["Y", 0.9056, 0.3873, 0.2263], ["Si", 0.6656, 0.0968, 0.8988], ["O", 0.2054, 0.1442, 0.6293]]}, "run_times": ["r²SCAN and HSE06 on the channel's crystal in our DFT code (4 atoms): 11 s on 16 vCPUs (Intel Xeon).", "melt, quench and vibrations of the glass with PET-MAD, 6 runs (115 atoms): 2,150 to 2,981 s each on 4 vCPUs (AMD EPYC).", "r²SCAN relaxation of the glass in our DFT code, 6 runs (115 atoms): 141 to 360 s each on 16 vCPUs (AMD EPYC, Intel Xeon).", "levels of the glass in our DFT code, once with HSE06 and twice with dielectric-dependent PBE0, 6 runs (115 atoms): 164 to 288 s each on 16 vCPUs (AMD EPYC, Intel Xeon).", "melt and quench of the insulator on the channel with PET-MAD, 10 runs (294 atoms): 1,174 to 3,947 s each on 16 vCPUs (AMD EPYC, Intel Xeon).", "r²SCAN relaxation of the stack in our DFT code, 10 runs (384 atoms): 326 to 745 s each on 16 vCPUs (AMD EPYC, Intel Xeon)."]}